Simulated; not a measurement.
{"material": "amorphous SiO₂/largely crystalline HfO₂ with an oxide layer of 75% Tb and 25% P", "family": "dipole layers between amorphous silica and largely crystalline hafnia", "design": {"dopant": "Tb", "codopant": "P", "share": 25}, "added_cations_1e14_per_cm2": {"P": 1.81, "Tb": 5.44}, "method": "Learned potentials made this structure. NEP89 quenched the two films, and PET-MAD relaxed them, and then, with every mass set to 25 u, melted the middle of the stack at 5000 K, held it at 3200 K for 4.5 ps, cooled it to 1400 K in 9 ps and then to 100 K, and relaxed it. r²SCAN in our DFT code at 500 eV (PAW, Γ point, dipole correction) then relaxed it for up to 12 steps, towards 0.12 eV/Å. Atoms tagged 0 stayed where the potentials put them, and those tagged 2 moved as one body. The undoped stacks' and crystalline oxides' values were calculated beforehand in our DFT code, with the same PAW files. A threshold shift is the vacuum step of a blank, which is the same stack with a layer of HfO₂, less this stack's. The learned potential is poor for open 4f shells, so it melted Y in place of Tb, and only the DFT relaxation tells the two apart. There Tb is trivalent, with its 4f electrons held in the core, so their levels are left out of the gap. In trials with P alone, no chain of bonds joined the silica to the hafnia in 3 of 16 cells. The shift of such a cell is that of two separate faces with the oxide between them, and not of a bonded gate stack.", "check_against_measurements": "This method missed its check: for six elements, differences between mean shifts were 0.32 V off, where 0.25 was allowed and predicting no change gives 0.44. That supports a large change's direction, and not its size. The other quantities are unchecked. No measured shift was compared for P. No measured shift was compared for Tb.", "limits": "There is no silicon channel, gate metal or fixed charge, and the layer was put at the interface by hand. The potentials have no explicit long-range electrostatics. PET-MAD's energies favour large dipoles more than r²SCAN's do, so it probably exaggerates differences between layers. The slab's free faces can set its gap. The melt's height is fixed by an assumed volume for each oxide, which the added thickness mostly repeats.", "note": "This is one small glass. Its step scatters from glass to glass by 0.6 to 1.2 V, depending on the layer, so only the mean of many is a prediction. A state's shares are as our DFT code divides it among the atoms, and another division would give other shares.", "caution": "Some of these results are doubtful; see the notes after them.", "zero_of_the_shifts": "The blank only adds HfO₂ to HfO₂, which should shift nothing, yet its vacuum step lies 0.26 ± 0.05 V from that of the stack with no layer, for an unknown cause. So the zero of these shifts is unsure by about that much, and those from the blank were mostly more negative than the measured ones.", "threshold_shift_of_all_cells_V": {"mean": -0.314, "standard_error": 0.079, "cells": 126, "mean_from_the_stack_with_no_layer": -0.048}, "r2SCAN": {"vacuum_step_hafnia_less_silica_eV": -0.333, "slab_gap_eV": 3.979, "highest_filled_state_shares": {"O": 0.94, "Si": 0.01, "Hf": 0.0, "Tb": 0.05, "P": 0.0}, "lowest_empty_state_shares": {"O": 0.62, "Si": 0.37, "Hf": 0.0, "Tb": 0.01, "P": 0.0}, "threshold_shift_V": -0.633, "largest_force_left_eV_per_angstrom": 0.088, "dopants": {"P": {"effective_coordination_number": 3.95, "oxygen_bond_angstrom": 1.53, "share_of_its_oxygens_on_Si": 0.38, "share_of_its_oxygens_on_Hf": 0.38}, "Tb": {"effective_coordination_number": 5.25, "oxygen_bond_angstrom": 2.256, "share_of_its_oxygens_on_Si": 0.12, "share_of_its_oxygens_on_Hf": 0.8}}, "Si_O_Si_bridges": 44, "oxygens_on_one_Si": 8, "O_O_bonds": 0}, "HSE06_on_that_structure": {"vacuum_step_hafnia_less_silica_eV": -0.399, "slab_gap_eV": 4.927}, "structure_from_the_learned_potentials": {"cell_angstrom": [10.5, 10.5, 30.0], "elements": "O Si Si Si O O O Si O O O O O O O Si O O Si Si O O Si O O Si O O Si O Si O Si O Si O O O Si O O O O O Si Si O O O Si O O O O Si O O Si O O O O O Si O Si O Si Si Si O O O O Hf O O O Hf Hf O Hf O Hf Hf O O Hf O O O O Hf O O O O Hf Hf O O O Hf O O Hf O O O O Hf O Hf Hf O O Hf Hf Hf O O O O O O O O O Hf O O Hf Hf Hf Hf O O O O Hf O O O O O Tb P Tb O O O Tb O O Tb O O Tb O O O O Tb P O O", "tags": "0001010110010101001110110111000101111000000100001001010101111010110001011212121111122222121211121222222211212221121212112122121111212212112221111111111111111111111111", "positions_angstrom": [[7.743, 0.365, 5.809], [9.655, 6.299, 8.428], [7.18, 1.645, 6.684], [7.897, 6.996, 12.606], [1.966, 5.513, 6.011], [2.422, 3.436, 10.112], [10.245, 7.582, 7.643], [1.822, 9.48, 10.664], [0.803, 10.13, 11.953], [6.762, 8.245, 5.614], [7.498, 1.3, 8.262], [8.908, 0.576, 12.351], [8.402, 5.485, 7.777], [4.196, 9.926, 13.361], [0.429, 5.288, 8.349], [0.0, 0.953, 12.341], [3.124, 0.401, 7.035], [3.268, 7.054, 7.773], [2.427, 8.162, 15.539], [2.342, 4.583, 11.626], [7.647, 6.906, 14.194], [9.973, 4.476, 6.057], [5.121, 6.218, 11.508], [4.855, 7.427, 12.546], [5.882, 6.712, 7.602], [0.022, 6.823, 11.094], [7.776, 8.593, 12.251], [7.395, 10.177, 10.314], [1.796, 0.036, 7.905], [5.55, 1.588, 6.484], [4.544, 6.226, 8.36], [2.996, 8.664, 11.429], [3.195, 3.532, 8.452], [9.375, 6.5, 9.972], [1.266, 3.01, 14.314], [2.607, 0.651, 10.724], [0.689, 8.18, 10.6], [1.057, 1.199, 8.8], [6.973, 10.341, 8.811], [4.412, 6.795, 5.475], [4.245, 4.676, 7.978], [9.366, 8.758, 5.623], [4.045, 2.17, 8.56], [6.753, 6.065, 11.789], [7.913, 9.271, 6.204], [8.308, 4.665, 6.38], [7.144, 5.593, 5.576], [2.264, 9.379, 8.951], [1.822, 3.78, 12.918], [2.872, 6.86, 6.196], [5.365, 10.351, 8.453], [4.852, 6.464, 9.927], [7.734, 9.245, 7.852], [6.342, 0.371, 12.523], [6.051, 6.814, 5.99], [0.352, 2.086, 11.179], [7.751, 3.126, 6.354], [7.673, 10.148, 11.884], [8.651, 10.284, 16.019], [5.293, 1.343, 14.583], [1.172, 9.109, 15.644], [1.903, 3.441, 7.44], [9.501, 6.666, 12.381], [0.908, 4.65, 6.917], [1.257, 5.704, 11.232], [3.655, 8.462, 12.844], [0.64, 10.018, 6.934], [0.274, 8.526, 6.443], [4.538, 0.976, 7.602], [1.62, 1.784, 10.217], [1.712, 7.989, 5.805], [0.301, 1.731, 13.768], [6.505, 7.549, 16.856], [2.181, 5.8, 22.704], [9.799, 2.23, 20.385], [10.154, 2.304, 22.497], [8.897, 7.561, 20.63], [2.182, 9.3, 22.707], [4.725, 2.321, 20.321], [4.816, 5.723, 20.44], [2.969, 0.326, 17.158], [9.925, 5.809, 20.367], [8.787, 0.481, 20.608], [3.647, 9.299, 24.104], [6.312, 0.556, 23.002], [7.427, 2.307, 22.705], [4.899, 5.805, 22.52], [6.312, 7.554, 23.002], [0.35, 0.837, 17.293], [4.942, 0.553, 24.477], [9.385, 7.601, 16.359], [7.757, 4.056, 24.521], [9.977, 9.29, 20.353], [6.046, 4.029, 20.85], [3.518, 0.468, 20.062], [7.424, 9.305, 22.707], [3.51, 7.578, 20.517], [3.647, 2.298, 24.104], [8.904, 2.304, 24.085], [10.196, 7.554, 24.452], [7.756, 0.557, 24.52], [10.152, 5.803, 22.497], [3.646, 5.799, 24.102], [4.899, 9.304, 22.521], [0.89, 7.478, 20.726], [1.844, 0.9, 18.83], [2.499, 7.548, 24.52], [5.943, 0.674, 20.88], [2.499, 4.049, 24.52], [4.942, 7.55, 24.477], [1.067, 0.549, 22.985], [5.996, 2.473, 18.731], [10.223, 9.448, 16.983], [1.067, 4.049, 22.982], [3.4, 5.727, 18.798], [2.499, 0.548, 24.525], [7.484, 3.986, 18.759], [8.904, 5.803, 24.084], [2.119, 4.131, 19.34], [6.037, 5.602, 18.763], [10.197, 4.051, 24.453], [2.395, 6.982, 16.653], [10.194, 0.554, 24.453], [4.942, 4.052, 24.478], [6.028, 7.368, 20.907], [4.9, 2.306, 22.521], [5.388, 0.069, 17.164], [8.868, 9.28, 18.609], [2.149, 7.435, 19.056], [1.027, 9.2, 18.741], [2.182, 2.298, 22.706], [7.635, 8.359, 15.55], [1.066, 7.55, 22.982], [8.903, 9.303, 24.085], [4.678, 9.297, 20.443], [7.426, 5.804, 22.705], [8.76, 4.002, 20.415], [8.743, 5.765, 18.644], [7.757, 7.554, 24.519], [6.312, 4.055, 23.003], [10.152, 9.304, 22.497], [3.231, 2.562, 18.592], [0.82, 0.58, 20.678], [0.818, 4.222, 20.901], [0.818, 5.753, 18.699], [4.255, 2.339, 16.353], [5.533, 0.084, 13.829], [9.868, 5.512, 16.73], [3.806, 8.792, 18.344], [0.752, 2.624, 18.988], [6.313, 9.518, 14.567], [4.698, 6.172, 16.962], [6.143, 9.217, 19.21], [8.307, 3.984, 16.845], [7.355, 7.489, 19.036], [3.52, 4.015, 20.74], [3.903, 5.069, 11.778], [7.212, 0.512, 18.99], [0.187, 3.789, 15.315], [4.832, 4.322, 16.228], [8.653, 2.164, 18.565], [3.914, 8.9, 15.907], [9.372, 2.072, 16.338], [4.1, 9.793, 17.179], [2.496, 2.555, 15.187], [2.731, 7.766, 13.989]]}, "structure_after_r2SCAN": {"cell_angstrom": [10.5, 10.5, 30.0], "elements": "O Si Si Si O O O Si O O O O O O O Si O O Si Si O O Si O O Si O O Si O Si O Si O Si O O O Si O O O O O Si Si O O O Si O O O O Si O O Si O O O O O Si O Si O Si Si Si O O O O Hf O O O Hf Hf O Hf O Hf Hf O O Hf O O O O Hf O O O O Hf Hf O O O Hf O O Hf O O O O Hf O Hf Hf O O Hf Hf Hf O O O O O O O O O Hf O O Hf Hf Hf Hf O O O O Hf O O O O O Tb P Tb O O O Tb O O Tb O O Tb O O O O Tb P O O", "tags": "0001010110010101001110110111000101111000000100001001010101111010110001011212121111122222121211121222222211212221121212112122121111212212112221111111111111111111111111", "positions_angstrom": [[7.743, 0.365, 5.809], [9.655, 6.299, 8.428], [7.18, 1.645, 6.684], [7.976, 6.829, 12.503], [1.966, 5.513, 6.011], [2.439, 3.381, 10.102], [10.245, 7.582, 7.643], [1.891, 9.402, 10.646], [0.848, 10.013, 11.883], [6.762, 8.245, 5.614], [7.498, 1.3, 8.262], [8.962, 0.417, 12.363], [8.402, 5.485, 7.777], [4.243, 9.769, 13.363], [0.429, 5.288, 8.349], [0.046, 0.823, 12.316], [3.124, 0.401, 7.035], [3.268, 7.054, 7.773], [2.502, 7.868, 15.388], [2.428, 4.471, 11.62], [7.67, 6.708, 14.066], [9.973, 4.476, 6.057], [5.202, 6.104, 11.462], [4.972, 7.325, 12.488], [5.882, 6.712, 7.602], [0.113, 6.71, 11.085], [7.879, 8.423, 12.116], [7.501, 10.135, 10.266], [1.796, 0.036, 7.905], [5.55, 1.588, 6.484], [4.544, 6.226, 8.36], [3.132, 8.622, 11.341], [3.195, 3.532, 8.452], [9.414, 6.48, 9.976], [1.442, 2.79, 14.269], [2.642, 0.615, 10.715], [0.823, 8.039, 10.591], [1.057, 1.199, 8.8], [6.973, 10.341, 8.811], [4.412, 6.795, 5.475], [4.245, 4.676, 7.978], [9.366, 8.758, 5.623], [4.045, 2.17, 8.56], [6.832, 5.912, 11.668], [7.913, 9.271, 6.204], [8.308, 4.665, 6.38], [7.144, 5.593, 5.576], [2.264, 9.379, 8.951], [1.949, 3.603, 12.878], [2.872, 6.86, 6.196], [5.365, 10.351, 8.453], [4.857, 6.442, 9.914], [7.734, 9.245, 7.852], [6.371, 0.153, 12.42], [6.051, 6.814, 5.99], [0.361, 1.992, 11.184], [7.751, 3.126, 6.354], [7.748, 9.991, 11.833], [8.751, 10.035, 15.902], [5.45, 1.159, 14.5], [1.277, 8.85, 15.494], [1.903, 3.441, 7.44], [9.596, 6.513, 12.364], [0.908, 4.65, 6.917], [1.321, 5.568, 11.23], [3.738, 8.325, 12.764], [0.64, 10.018, 6.934], [0.274, 8.526, 6.443], [4.538, 0.976, 7.602], [1.637, 1.734, 10.225], [1.712, 7.989, 5.805], [0.416, 1.539, 13.746], [6.608, 7.306, 16.722], [2.318, 5.489, 22.53], [9.928, 1.931, 20.216], [10.291, 1.994, 22.323], [9.039, 7.26, 20.483], [2.319, 8.99, 22.533], [4.871, 2.021, 20.144], [4.95, 5.421, 20.266], [3.079, 0.009, 16.993], [10.056, 5.503, 20.217], [8.919, 0.182, 20.434], [3.784, 8.988, 23.93], [6.449, 0.245, 22.828], [7.564, 1.996, 22.531], [5.036, 5.494, 22.346], [6.449, 7.243, 22.829], [0.474, 0.55, 17.155], [5.079, 0.242, 24.303], [9.487, 7.351, 16.204], [7.895, 3.745, 24.347], [10.102, 8.989, 20.194], [6.187, 3.715, 20.655], [3.652, 0.166, 19.89], [7.561, 8.995, 22.533], [3.638, 7.272, 20.359], [3.784, 1.988, 23.93], [9.041, 1.993, 23.911], [10.334, 7.244, 24.278], [7.893, 0.246, 24.346], [10.29, 5.493, 22.323], [3.783, 5.488, 23.928], [5.036, 8.994, 22.347], [1.028, 7.172, 20.566], [1.97, 0.609, 18.668], [2.636, 7.238, 24.346], [6.082, 0.386, 20.693], [2.636, 3.738, 24.346], [5.08, 7.24, 24.303], [1.205, 0.239, 22.811], [6.104, 2.178, 18.504], [10.335, 9.179, 16.843], [1.204, 3.738, 22.808], [3.528, 5.434, 18.633], [2.636, 0.238, 24.351], [7.623, 3.696, 18.592], [9.041, 5.492, 23.911], [2.256, 3.835, 19.188], [6.162, 5.302, 18.583], [10.335, 3.74, 24.279], [2.443, 6.66, 16.464], [10.332, 0.243, 24.279], [5.08, 3.742, 24.304], [6.16, 7.054, 20.734], [5.037, 1.995, 22.347], [5.498, -0.264, 16.995], [8.982, 8.979, 18.454], [2.271, 7.137, 18.91], [1.136, 8.883, 18.573], [2.319, 1.987, 22.532], [7.733, 8.133, 15.443], [1.204, 7.24, 22.808], [9.04, 8.993, 23.911], [4.798, 8.999, 20.282], [7.563, 5.494, 22.531], [8.892, 3.7, 20.262], [8.877, 5.459, 18.504], [7.894, 7.243, 24.345], [6.449, 3.744, 22.829], [10.29, 8.993, 22.323], [3.363, 2.26, 18.445], [0.954, 0.274, 20.5], [0.955, 3.918, 20.733], [0.948, 5.456, 18.544], [4.454, 2.075, 16.312], [5.621, -0.116, 13.762], [10.032, 5.266, 16.602], [3.914, 8.481, 18.186], [0.886, 2.338, 18.824], [6.417, 9.303, 14.448], [4.819, 5.913, 16.791], [6.245, 8.916, 19.047], [8.442, 3.722, 16.685], [7.483, 7.189, 18.887], [3.658, 3.713, 20.576], [3.99, 4.957, 11.735], [7.349, 0.205, 18.787], [0.387, 3.568, 15.269], [5.018, 4.057, 16.061], [8.789, 1.894, 18.403], [4.012, 8.556, 15.765], [9.513, 1.816, 16.184], [4.203, 9.476, 17.02], [2.68, 2.28, 15.086], [2.782, 7.535, 13.814]]}, "notes_on_the_results": {"known_limit": "Where our DFT code holds a lanthanide's 4f shell in the core, it uses pslibrary's PAW files with an added f projector. That projector was set by agreement with VASP, so a repeat in VASP isn't wholly independent. "}, "run_times": ["melt and quench of 2 cells with the learned potential PET-MAD, 64 runs (166 atoms): 2,420 to 5,360 s each on 4 vCPUs (AMD EPYC, Intel Xeon).", "r²SCAN relaxation in our DFT code, 128 runs (166 atoms): 146 to 1,028 s each on 16 vCPUs (AMD EPYC, Intel Xeon).", "HSE06 single point in our DFT code, 4 runs (166 atoms): 544 to 955 s each on 16 vCPUs (AMD EPYC, Intel Xeon)."]}